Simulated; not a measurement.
{"subject": "Diffusion of Ta along the Σ13 (510)[001] symmetric tilt boundary of Mo (bcc)", "series": ["Solutes and the host's own atoms diffusing along the Σ13 (510)[001] symmetric tilt boundary of Mo (bcc), in which the moving element changes", "Diffusion of Ta along grain boundaries of Mo (bcc), in which the boundary changes", "Diffusion of Ta along the Σ13 (510)[001] symmetric tilt boundary of metals, in which the host changes"], "method": "Plane-wave PAW r²SCAN, at a cutoff of 450 eV, with no spin–orbit coupling, zero-point energy, tunnelling or entropy. The periodic cell has 126 sites and one defect, 9.3 Å from its images. Its size is fixed, as are the atoms at its second boundary, 13.2 Å away. The perfect crystal's cell has 128 sites, and meshes that are about as dense. A learned potential proposed the defect's forms and the hops between them, some of several atoms at once, within about 4.5 Å of the boundary. An optimiser of ours then relaxed on r²SCAN's forces the forms that might be lowest, and the forms and saddles of the lowest routes, aiming at 0.03 eV/Å, on 6 k-points and with a Gaussian smearing of 0.25 eV. Those runs had no spin. It passed by those of the host's hops that the potential, corrected by the case's DFT results, put about 0.3 eV or more under their route's top. For some lesser hop it found only a path that stays under the route's top, and no saddle. Hops in which atoms pass from site to site in a ring round the cell were left out. Each relaxed hop was traced from end to end, in steps that move no atom by more than about 1 Å, so a short one may have no points but its ends and its top. No frequencies were calculated. Each energy is a single point on 30 k-points, with a search for lower electronic states, extrapolated from a smearing of 0.15 eV. There the program solves a few k-points and interpolates to the rest, and the search's trials take a coarser mesh. The other methods are such single points on r²SCAN's deciding structures, on 30 k-points, scaled to their own volume of Mo: PBEsol (300 eV, lengths × 0.9932) and RPBE (300 eV, lengths × 1.008). Lengths, charges and moments are r²SCAN's. A route is a chain of hops that carries Ta on without end, at least partly along the named direction, and its migration barrier is its highest point over that defect's lowest form. A guest and its vacancy or extra atom travel together, within about half the cell's width, so routes on which they part are left out. Each activation energy counts from the lowest state in its own cell, so where the boundary binds the mover it can have a higher one than the crystal and still carry more. An activation energy adds the cost of forming that defect from the lowest state of Ta in the same cell, with the host's atoms taken from or given to the perfect crystal.", "known_errors": "In random cases without a gap, a second search, twice as hard and on another potential, changed the easiest direction's value by 0.03 eV on average (2% of the mean value), and by over 0.1 eV in 4 of 32, and the other direction's by 0.02 eV on average (1% of the mean value), and by over 0.1 eV in 3 of 32. In tests, mostly of metals' grain boundaries, a new search in a cell of about twice the area changed the easiest direction's value by 0.15 eV on average (8% of the mean value), and by over 0.1 eV in 7 of 12, and the other direction's by 0.13 eV on average (6% of the mean value), and by over 0.1 eV in 3 of 11. One ordered boundary or interface at 0 K isn't a real one, which is more disordered and has many routes.", "lab_check": "This sort missed its lab check, of activation energies in metals. Differences between guests in one metal were off by 0.41 eV, or 148% of their measured size. Differences between metals' self-diffusion were off by 0.50 eV, or 54% of their measured size. Most guests' measurements are of the triple product, which includes segregation, and were compared with the route's top over the guest in the perfect crystal. The median of three of our higher-energy boundaries stood for a polycrystal. Each was taken in its easiest direction, though a real polycrystal needs the harder ones too.", "clean_boundary": {"method": "r²SCAN", "crystal": "bcc", "sigma": 13, "disorientation_deg": 22.62, "energy_J_m2": 1.951, "excess_volume_A": 0.21, "work_of_separation_J_m2": 4.9, "roomiest_hole_radius_A": 2.31, "roomiest_hole_radius_in_the_bulk_A": 1.76, "repeat_in_coincidence_cells": 1, "found_by": "A search of 3,068 trials on interatomic potentials, ranked by the learned PET-MAD, varied the grains' slide, the boundary's number of atoms and its repeat, at the crystal's composition. r²SCAN relaxed the lowest candidates, and this is the lowest of those that ended soundly, or the simplest that ties with it."}, "doubts": ["Some of these results are doubtful; see the notes after them."], "in_the_perfect_crystal": [{"defect": "Ta on a site", "searched": {"PET-MAD": {"starts": 5, "forms": 1}, "r²SCAN": {"forms": 1}}, "forms": [{"form": "A", "Ta": {"neighbours_A": {"Mo": [2.75, 2.75, 2.75, 2.75, 2.75, 2.75, 2.75, 2.75, 3.15, 3.15, 3.15, 3.15, 3.15, 3.16]}, "next_atom_beyond_those_A": 4.46, "Voronoi_volume_A3": 15.9, "from_the_nearest_Mo_site_A": 0.0, "Bader_charge_e": 0.61}, "over_the_lowest_form_eV": {"r²SCAN": 0.0}}], "lowest_form_over_the_lowest_state_of_Ta_here_eV": {"r²SCAN": 0.0, "PBEsol": 0.0, "RPBE": 0.0}}, {"defect": "Ta in place of Mo, with one Mo vacancy", "searched": {"PET-MAD": {"starts": 25, "forms": 6, "paths": 16}, "r²SCAN": {"forms": 5, "paths": 3, "further_tops_looked_at": 1}}, "forms": [{"form": "A", "Ta": {"neighbours_A": {"Mo": [2.75, 2.75, 2.75, 2.75, 2.75, 2.75, 2.76, 2.77, 3.15, 3.15, 3.15, 3.15, 3.16, 3.16]}, "next_atom_beyond_those_A": 4.46, "Voronoi_volume_A3": 16.0, "from_the_nearest_Mo_site_A": 0.0, "Bader_charge_e": 0.61}, "emptiest_Mo_site_before_it_was_emptied": {"neighbours_A": {"Mo": [2.73, 2.73, 2.73, 2.73, 2.73, 2.73, 2.73, 2.73, 3.15, 3.15, 3.15, 3.15, 3.15, 3.15]}, "next_atom_beyond_those_A": 4.46, "Voronoi_volume_A3": 15.6}, "nearest_atom_to_that_site_now_A": 2.7, "Ta_to_that_A": 5.22, "over_the_lowest_form_eV": {"r²SCAN": 0.0}}, {"form": "B", "Ta": {"neighbours_A": {"Mo": [2.75, 2.75, 2.75, 2.75, 2.75, 2.75, 2.76, 2.76, 3.15, 3.15, 3.15, 3.15, 3.16, 3.16]}, "next_atom_beyond_those_A": 4.45, "Voronoi_volume_A3": 15.9, "from_the_nearest_Mo_site_A": 0.01, "Bader_charge_e": 0.62}, "emptiest_Mo_site_before_it_was_emptied": {"neighbours_A": {"Mo": [2.73, 2.73, 2.73, 2.73, 2.73, 2.73, 2.73, 2.73, 3.15, 3.15, 3.15, 3.15, 3.15, 3.15]}, "next_atom_beyond_those_A": 4.46, "Voronoi_volume_A3": 15.6}, "nearest_atom_to_that_site_now_A": 2.7, "Ta_to_that_A": 4.44, "over_the_lowest_form_eV": {"r²SCAN": 0.01}}, {"form": "C", "Ta": {"neighbours_A": {"Mo": [2.75, 2.75, 2.75, 2.75, 2.75, 2.75, 2.76, 2.76, 3.15, 3.15, 3.15, 3.16, 3.16, 3.16]}, "next_atom_beyond_those_A": 4.45, "Voronoi_volume_A3": 16.0, "from_the_nearest_Mo_site_A": 0.01, "Bader_charge_e": 0.61}, "emptiest_Mo_site_before_it_was_emptied": {"neighbours_A": {"Mo": [2.73, 2.73, 2.73, 2.73, 2.73, 2.73, 2.73, 2.73, 3.15, 3.15, 3.15, 3.15, 3.15, 3.15]}, "next_atom_beyond_those_A": 4.46, "Voronoi_volume_A3": 15.6}, "nearest_atom_to_that_site_now_A": 2.68, "Ta_to_that_A": 5.45, "over_the_lowest_form_eV": {"r²SCAN": 0.05}}, {"form": "D", "Ta": {"neighbours_A": {"Mo": [2.73, 2.73, 2.73, 2.76, 2.77, 2.77, 2.82, 3.1, 3.1, 3.1, 3.19, 3.19, 3.19]}, "next_atom_beyond_those_A": 4.37, "Voronoi_volume_A3": 17.7, "from_the_nearest_Mo_site_A": 0.08, "Bader_charge_e": 0.65}, "emptiest_Mo_site_before_it_was_emptied": {"neighbours_A": {"Mo": [2.73, 2.73, 2.73, 2.73, 2.73, 2.73, 2.73, 2.73, 3.15, 3.15, 3.15, 3.15, 3.15, 3.15]}, "next_atom_beyond_those_A": 4.46, "Voronoi_volume_A3": 15.6}, "nearest_atom_to_that_site_now_A": 2.65, "Ta_to_that_A": 2.65, "over_the_lowest_form_eV": {"r²SCAN": 0.06}}], "lowest_form_over_the_lowest_state_of_Ta_here_eV": {"r²SCAN": 3.06, "PBEsol": 2.98, "RPBE": 2.76}, "main_hops": [{"hop": 1, "between_forms": ["D", "D"], "atoms_that_move_A": [["Ta", 2.56]], "Ta_at_the_top": {"neighbours_A": {"Mo": [2.7, 2.7, 2.7, 2.7, 2.7, 2.7]}, "next_atom_beyond_those_A": 3.39, "Voronoi_volume_A3": 19.8, "Bader_charge_e": 0.66}, "top_over_its_two_ends_eV": {"r²SCAN": [1.34, 1.34]}, "top_over_the_lowest_form_eV": {"r²SCAN": 1.4}}, {"hop": 2, "between_forms": ["B", "D"], "atoms_that_move_A": [["Mo", 2.68]], "Mo_at_the_top": {"neighbours_A": {"Mo": [2.65, 2.66, 2.66, 2.7, 2.71, 2.71]}, "next_atom_beyond_those_A": 3.19, "Voronoi_volume_A3": 19.3, "Bader_charge_e": 0.11}, "top_over_its_two_ends_eV": {"r²SCAN": [1.41, 1.37]}, "top_over_the_lowest_form_eV": {"r²SCAN": 1.42}}], "lowest_route_in_any_direction": {"hops_in_a_repeat": 7, "repeat_A": 2.74, "highest_hop": 2, "migration_barrier_eV": {"r²SCAN": 1.42, "PBEsol": 1.32, "RPBE": 1.26}}}, {"defect": "Ta as an interstitial, or on a site beside an interstitial Mo atom", "not_calculated": "The learned potential put this defect's forms, and any routes that it found, over 1 eV above another's."}], "at_the_boundary": [{"defect": "Ta on a site", "searched": {"PET-MAD": {"starts": 24, "forms": 8}, "r²SCAN": {"forms": 1}}, "forms": [{"form": "A", "Ta": {"height_A": 0.0, "neighbours_A": {"Mo": [2.93, 2.93, 2.93, 2.93, 2.96, 2.96, 2.97, 2.97, 3.15, 3.15, 3.19, 3.23, 3.24, 3.52, 3.52]}, "next_atom_beyond_those_A": 4.51, "Voronoi_volume_A3": 19.3, "from_the_nearest_Mo_site_A": 0.06, "Bader_charge_e": 0.69}, "over_the_lowest_form_eV": {"r²SCAN": 0.0}}], "lowest_form_over_the_lowest_state_of_Ta_here_eV": {"r²SCAN": 0.0, "PBEsol": 0.0, "RPBE": 0.0}}, {"defect": "Ta in place of Mo, with one Mo vacancy", "searched": {"PET-MAD": {"starts": 168, "forms": 153, "paths": 339}, "r²SCAN": {"forms": 33, "paths": 13, "further_tops_looked_at": 15}}, "forms": [{"form": "A", "Ta": {"height_A": 0.0, "neighbours_A": {"Mo": [2.91, 2.92, 2.93, 2.94, 2.94, 2.94, 2.95, 2.97, 3.15, 3.15, 3.21, 3.22, 3.26, 3.46, 3.49]}, "next_atom_beyond_those_A": 4.34, "Voronoi_volume_A3": 19.1, "from_the_nearest_Mo_site_A": 0.05, "Bader_charge_e": 0.7}, "emptiest_Mo_site_before_it_was_emptied": {"height_A": 1.27, "neighbours_A": {"Mo": [2.54, 2.6, 2.6, 2.67, 2.67, 2.73, 2.73, 2.96, 3.15, 3.15, 3.22, 3.3]}, "next_atom_beyond_those_A": 4.05, "Voronoi_volume_A3": 16.1}, "nearest_atom_to_that_site_now_A": 2.15, "Ta_to_that_A": 4.53, "over_the_lowest_form_eV": {"r²SCAN": 0.0}}, {"form": "B", "Ta": {"height_A": 0.75, "neighbours_A": {"Mo": [2.69, 2.69, 2.71, 2.72]}, "next_atom_beyond_those_A": 3.03, "Voronoi_volume_A3": 20.2, "from_the_nearest_Mo_site_A": 0.56, "Bader_charge_e": 0.63}, "emptiest_Mo_site_before_it_was_emptied": {"height_A": 1.27, "neighbours_A": {"Mo": [2.54, 2.6, 2.6, 2.67, 2.67, 2.73, 2.73, 2.96, 3.15, 3.15, 3.22, 3.3]}, "next_atom_beyond_those_A": 4.05, "Voronoi_volume_A3": 16.1}, "nearest_atom_to_that_site_now_A": 2.03, "Ta_to_that_A": 2.03, "over_the_lowest_form_eV": {"r²SCAN": 0.26}}, {"form": "C", "Ta": {"height_A": 1.96, "neighbours_A": {"Mo": [2.63, 2.79, 2.84, 2.89, 2.9, 2.9, 2.96, 3.03, 3.12, 3.21, 3.25, 3.38]}, "next_atom_beyond_those_A": 3.63, "Voronoi_volume_A3": 19.2, "from_the_nearest_Mo_site_A": 0.27, "Bader_charge_e": 0.63}, "emptiest_Mo_site_before_it_was_emptied": {"height_A": 1.27, "neighbours_A": {"Mo": [2.54, 2.6, 2.6, 2.67, 2.67, 2.73, 2.73, 2.96, 3.15, 3.15, 3.22, 3.3]}, "next_atom_beyond_those_A": 4.05, "Voronoi_volume_A3": 16.1}, "nearest_atom_to_that_site_now_A": 2.18, "Ta_to_that_A": 2.39, "over_the_lowest_form_eV": {"r²SCAN": 0.32}}, {"form": "D", "Ta": {"height_A": 1.58, "neighbours_A": {"Mo": [2.66, 2.7, 2.72, 2.72, 2.84, 2.85, 2.88, 2.89, 3.04, 3.14, 3.16, 3.19, 3.2, 3.21]}, "next_atom_beyond_those_A": 4.27, "Voronoi_volume_A3": 16.3, "from_the_nearest_Mo_site_A": 0.03, "Bader_charge_e": 0.63}, "emptiest_Mo_site_before_it_was_emptied": {"height_A": 1.27, "neighbours_A": {"Mo": [2.54, 2.6, 2.6, 2.67, 2.67, 2.73, 2.73, 2.96, 3.15, 3.15, 3.22, 3.3]}, "next_atom_beyond_those_A": 4.05, "Voronoi_volume_A3": 16.1}, "nearest_atom_to_that_site_now_A": 2.16, "Ta_to_that_A": 5.3, "over_the_lowest_form_eV": {"r²SCAN": 0.42}}, {"form": "E", "Ta": {"height_A": 1.21, "neighbours_A": {"Mo": [2.54, 2.62, 2.62, 2.74, 2.74, 2.74, 2.75, 2.96, 3.17, 3.24, 3.27]}, "next_atom_beyond_those_A": 3.79, "Voronoi_volume_A3": 16.8, "from_the_nearest_Mo_site_A": 0.08, "Bader_charge_e": 0.42}, "emptiest_Mo_site_before_it_was_emptied": {"height_A": 1.27, "neighbours_A": {"Mo": [2.54, 2.6, 2.6, 2.67, 2.67, 2.73, 2.73, 2.96, 3.15, 3.15, 3.22, 3.3]}, "next_atom_beyond_those_A": 4.05, "Voronoi_volume_A3": 16.1}, "nearest_atom_to_that_site_now_A": 2.16, "Ta_to_that_A": 3.16, "over_the_lowest_form_eV": {"r²SCAN": 0.84}}, {"form": "F", "Ta": {"height_A": 1.12, "neighbours_A": {"Mo": [2.59, 2.63, 2.67, 2.73, 2.74, 2.77, 2.79, 3.02, 3.15, 3.15, 3.19, 3.22, 3.27]}, "next_atom_beyond_those_A": 4.05, "Voronoi_volume_A3": 16.5, "from_the_nearest_Mo_site_A": 0.21, "Bader_charge_e": 0.58}, "emptiest_Mo_site_before_it_was_emptied": {"height_A": 1.27, "neighbours_A": {"Mo": [2.54, 2.6, 2.6, 2.67, 2.67, 2.73, 2.73, 2.96, 3.15, 3.15, 3.22, 3.3]}, "next_atom_beyond_those_A": 4.05, "Voronoi_volume_A3": 16.1}, "nearest_atom_to_that_site_now_A": 2.06, "Ta_to_that_A": 3.91, "host_atoms_well_off_their_sites": 1, "over_the_lowest_form_eV": {"r²SCAN": 1.06}}, {"form": "G", "Ta": {"height_A": 0.01, "neighbours_A": {"Mo": [2.88, 2.9, 2.93, 2.94, 2.95, 2.97, 2.98, 3.1, 3.13, 3.18, 3.22, 3.22, 3.49, 3.51]}, "next_atom_beyond_those_A": 4.39, "Voronoi_volume_A3": 20.3, "from_the_nearest_Mo_site_A": 0.1, "Bader_charge_e": 0.69}, "emptiest_Mo_site_before_it_was_emptied": {"height_A": 1.61, "neighbours_A": {"Mo": [2.63, 2.63, 2.71, 2.71, 2.81, 2.81, 2.87, 2.87, 3.04, 3.15, 3.15, 3.2, 3.21, 3.22]}, "next_atom_beyond_those_A": 4.3, "Voronoi_volume_A3": 16.0}, "nearest_atom_to_that_site_now_A": 2.52, "Ta_to_that_A": 2.92, "over_the_lowest_form_eV": {"r²SCAN": 1.81}}, {"form": "H", "Ta": {"height_A": 1.59, "neighbours_A": {"Mo": [2.68, 2.69, 2.73, 2.74, 2.87, 2.87, 2.89, 3.0, 3.15, 3.16, 3.22, 3.24, 3.27]}, "next_atom_beyond_those_A": 4.31, "Voronoi_volume_A3": 18.5, "from_the_nearest_Mo_site_A": 0.08, "Bader_charge_e": 0.64}, "emptiest_Mo_site_before_it_was_emptied": {"height_A": 0.0, "neighbours_A": {"Mo": [2.87, 2.87, 2.87, 2.87, 2.95, 2.95, 2.95, 2.95, 3.15, 3.15, 3.15, 3.3, 3.3, 3.51, 3.51]}, "next_atom_beyond_those_A": 4.45, "Voronoi_volume_A3": 18.9}, "nearest_atom_to_that_site_now_A": 2.81, "Ta_to_that_A": 2.81, "over_the_lowest_form_eV": {"r²SCAN": 2.27}}], "lowest_form_over_the_lowest_state_of_Ta_here_eV": {"r²SCAN": 1.25, "PBEsol": 1.27, "RPBE": 1.15}, "main_hops": [{"hop": 1, "between_forms": ["F", "B"], "atoms_that_move_A": [["Mo", 2.57], ["Mo", 2.05]], "Mo_at_the_top": {"height_A": 1.48, "neighbours_A": {"Mo": [2.53, 2.7, 2.71, 2.75, 2.91, 2.94, 3.16], "Ta": [2.6]}, "next_atom_beyond_those_A": 3.23, "Voronoi_volume_A3": 19.2, "Bader_charge_e": -0.09}, "top_over_its_two_ends_eV": {"r²SCAN": [0.78, 1.57]}, "top_over_the_lowest_form_eV": {"r²SCAN": 1.83}}, {"hop": 2, "between_forms": ["E", "C"], "atoms_that_move_A": [["Mo", 2.69], ["Ta", 2.38]], "Ta_at_the_top": {"height_A": 1.33, "neighbours_A": {"Mo": [2.57, 2.58, 2.77, 2.78, 2.83, 2.83, 2.87, 2.92, 3.13]}, "next_atom_beyond_those_A": 3.25, "Voronoi_volume_A3": 18.1, "Bader_charge_e": 0.5}, "top_over_its_two_ends_eV": {"r²SCAN": [1.0, 1.52]}, "top_over_the_lowest_form_eV": {"r²SCAN": 1.84}}, {"hop": 3, "between_forms": ["one that isn't listed", "one that isn't listed"], "atoms_that_move_A": [["Mo", 2.63]], "Mo_at_the_top": {"height_A": 2.62, "neighbours_A": {"Mo": [2.56, 2.57, 2.73, 2.76, 2.8, 3.01, 3.02, 3.22, 3.28, 3.32]}, "next_atom_beyond_those_A": 3.69, "Voronoi_volume_A3": 19.6, "Bader_charge_e": 0.12}, "top_over_the_lowest_form_eV": {"r²SCAN": 3.3}}, {"hop": 4, "between_forms": ["H", "G"], "atoms_that_move_A": [["Ta", 2.86]], "Ta_at_the_top": {"height_A": 0.94, "neighbours_A": {"Mo": [2.66, 2.67, 2.73, 2.82, 2.84, 2.87, 3.14, 3.31]}, "next_atom_beyond_those_A": 3.51, "Voronoi_volume_A3": 21.8, "Bader_charge_e": 0.61}, "top_over_its_two_ends_eV": {"r²SCAN": [1.11, 1.57]}, "top_over_the_lowest_form_eV": {"r²SCAN": 3.38}}, {"hop": 5, "between_forms": ["D", "H"], "atoms_that_move_A": [["Mo", 3.35]], "Mo_at_the_top": {"height_A": 0.37, "neighbours_A": {"Mo": [2.37, 2.4]}, "next_atom_beyond_those_A": 2.84, "Voronoi_volume_A3": 21.3, "Bader_charge_e": 0.04}, "top_over_its_two_ends_eV": {"r²SCAN": [2.98, 1.14]}, "top_over_the_lowest_form_eV": {"r²SCAN": 3.41}}], "lowest_route_along_[001]": {"hops_in_a_repeat": 12, "repeat_A": {"[001]": 3.15, "[1-50]": 0.0}, "highest_hop": 2, "migration_barrier_eV": {"r²SCAN": 1.84, "PBEsol": 1.78, "RPBE": 1.7}}, "lowest_route_along_[1-50]": {"hops_in_a_repeat": 18, "repeat_A": {"[001]": 1.58, "[1-50]": 8.03}, "highest_hop": 5, "migration_barrier_eV": {"r²SCAN": 3.41, "PBEsol": 3.44, "RPBE": 3.18}}}, {"defect": "Ta as an interstitial, or on a site beside an interstitial Mo atom", "searched": {"PET-MAD": {"starts": 177, "forms": 53, "paths": 781}, "r²SCAN": {"forms": 15, "paths": 8, "further_tops_looked_at": 6}}, "forms": [{"form": "A", "Ta": {"height_A": 0.01, "neighbours_A": {"Mo": [2.63, 2.7]}, "next_atom_beyond_those_A": 2.99, "Voronoi_volume_A3": 18.8, "from_the_nearest_Mo_site_A": 0.13, "Bader_charge_e": 0.72}, "Mo_atom_farthest_off_a_site": {"height_A": 0.1, "neighbours_A": {"Mo": [2.45, 2.45, 2.48, 2.52, 2.7, 2.8, 2.81, 2.82]}, "next_atom_beyond_those_A": 3.3, "Voronoi_volume_A3": 15.1, "from_the_nearest_Mo_site_A": 1.95}, "Ta_to_that_A": 4.76, "host_atoms_well_off_their_sites": 1, "over_the_lowest_form_eV": {"r²SCAN": 0.0}}, {"form": "B", "Ta": {"height_A": 1.6, "neighbours_A": {"Mo": [2.7, 2.7, 2.76, 2.77, 2.92, 2.92, 3.03, 3.18, 3.18, 3.19, 3.2, 3.25, 3.28, 3.28, 3.32]}, "next_atom_beyond_those_A": 4.33, "Voronoi_volume_A3": 17.9, "from_the_nearest_Mo_site_A": 0.15, "Bader_charge_e": 0.68}, "Mo_atom_farthest_off_a_site": {"height_A": 0.02, "neighbours_A": {"Mo": [2.47, 2.47, 2.48, 2.48, 2.77, 2.78, 2.79, 2.8]}, "next_atom_beyond_those_A": 3.28, "Voronoi_volume_A3": 15.0, "from_the_nearest_Mo_site_A": 2.0}, "Ta_to_that_A": 3.28, "host_atoms_well_off_their_sites": 1, "over_the_lowest_form_eV": {"r²SCAN": 0.04}}, {"form": "C", "Ta": {"height_A": 0.02, "neighbours_A": {"Mo": [2.9, 2.91, 3.01, 3.01, 3.02, 3.03, 3.04, 3.04, 3.05, 3.05, 3.18, 3.21, 3.29, 3.53, 3.63]}, "next_atom_beyond_those_A": 4.47, "Voronoi_volume_A3": 19.8, "from_the_nearest_Mo_site_A": 0.1, "Bader_charge_e": 0.68}, "Mo_atom_farthest_off_a_site": {"height_A": 0.23, "neighbours_A": {"Mo": [2.43, 2.54, 2.54, 2.57, 2.58, 2.67, 2.68, 2.72]}, "next_atom_beyond_those_A": 3.24, "Voronoi_volume_A3": 14.7, "from_the_nearest_Mo_site_A": 2.0}, "Ta_to_that_A": 4.96, "host_atoms_well_off_their_sites": 1, "over_the_lowest_form_eV": {"r²SCAN": 0.09}}, {"form": "D", "Ta": {"height_A": 0.02, "neighbours_A": {"Mo": [2.55, 2.67, 2.79, 2.79, 2.85, 2.87, 3.16, 3.22, 3.24, 3.26]}, "next_atom_beyond_those_A": 3.27, "Voronoi_volume_A3": 18.4, "from_the_nearest_Mo_site_A": 0.5, "Bader_charge_e": 0.62}, "Mo_atom_farthest_off_a_site": {"height_A": 0.1, "neighbours_A": {"Mo": [2.45, 2.48, 2.51, 2.64, 2.76, 2.8, 2.82], "Ta": [2.55]}, "next_atom_beyond_those_A": 3.4, "Voronoi_volume_A3": 15.2, "from_the_nearest_Mo_site_A": 1.94}, "Ta_to_that_A": 2.55, "host_atoms_well_off_their_sites": 1, "over_the_lowest_form_eV": {"r²SCAN": 0.22}}, {"form": "E", "Ta": {"height_A": 0.16, "neighbours_A": {"Mo": [2.65, 2.79, 2.86, 2.89, 2.96, 2.96, 3.07, 3.09, 3.13, 3.17, 3.26]}, "next_atom_beyond_those_A": 3.41, "Voronoi_volume_A3": 19.0, "from_the_nearest_Mo_site_A": 0.18, "Bader_charge_e": 0.69}, "Mo_atom_farthest_off_a_site": {"height_A": 0.23, "neighbours_A": {"Mo": [2.44, 2.44, 2.51, 2.53, 2.65, 2.75, 2.75], "Ta": [2.65]}, "next_atom_beyond_those_A": 3.13, "Voronoi_volume_A3": 14.5, "from_the_nearest_Mo_site_A": 2.05}, "Ta_to_that_A": 2.65, "host_atoms_well_off_their_sites": 1, "over_the_lowest_form_eV": {"r²SCAN": 0.33}}, {"form": "F", "Ta": {"height_A": 1.58, "neighbours_A": {"Mo": [2.72, 2.74, 2.77, 2.78, 2.85, 2.87, 2.88, 2.93, 3.02, 3.12, 3.15, 3.15, 3.27, 3.29]}, "next_atom_beyond_those_A": 4.38, "Voronoi_volume_A3": 16.9, "from_the_nearest_Mo_site_A": 0.11, "Bader_charge_e": 0.6}, "Mo_atom_farthest_off_a_site": {"height_A": 0.24, "neighbours_A": {"Mo": [2.42, 2.53, 2.55, 2.55, 2.59, 2.64, 2.7, 2.74]}, "next_atom_beyond_those_A": 3.19, "Voronoi_volume_A3": 14.7, "from_the_nearest_Mo_site_A": 2.0}, "Ta_to_that_A": 4.81, "host_atoms_well_off_their_sites": 1, "over_the_lowest_form_eV": {"r²SCAN": 0.48}}, {"form": "G", "Ta": {"height_A": 0.0, "neighbours_A": {"Mo": [2.46, 2.46, 2.52, 2.53]}, "next_atom_beyond_those_A": 2.87, "Voronoi_volume_A3": 15.6, "from_the_nearest_Mo_site_A": 1.91, "Bader_charge_e": 0.26}, "over_the_lowest_form_eV": {"r²SCAN": 0.85}}, {"form": "H", "Ta": {"height_A": 0.08, "neighbours_A": {"Mo": [2.6, 2.81, 2.9, 2.91, 2.91, 3.12, 3.13, 3.15, 3.19, 3.19, 3.37, 3.38]}, "next_atom_beyond_those_A": 3.51, "Voronoi_volume_A3": 20.0, "from_the_nearest_Mo_site_A": 0.17, "Bader_charge_e": 0.65}, "Mo_atom_farthest_off_a_site": {"height_A": 0.25, "neighbours_A": {"Mo": [2.45, 2.48, 2.49, 2.61, 2.78, 2.79, 2.81, 3.05], "Ta": [2.6]}, "next_atom_beyond_those_A": 3.23, "Voronoi_volume_A3": 14.9, "from_the_nearest_Mo_site_A": 2.01}, "Ta_to_that_A": 2.6, "host_atoms_well_off_their_sites": 2, "over_the_lowest_form_eV": {"r²SCAN": 3.94}}], "lowest_form_over_the_lowest_state_of_Ta_here_eV": {"r²SCAN": 1.63, "PBEsol": 1.61, "RPBE": 1.52}, "main_hops": [{"hop": 1, "between_forms": ["G", "D"], "atoms_that_move_A": [["Mo", 1.52], ["Ta", 1.48]], "Ta_at_the_top": {"height_A": 0.2, "neighbours_A": {"Mo": [2.39, 2.44, 2.52, 2.69, 2.87, 2.91]}, "next_atom_beyond_those_A": 3.06, "Voronoi_volume_A3": 16.7, "Bader_charge_e": 0.35}, "top_over_its_two_ends_eV": {"r²SCAN": [0.39, 1.02]}, "top_over_the_lowest_form_eV": {"r²SCAN": 1.24}}, {"hop": 2, "between_forms": ["E", "E"], "atoms_that_move_A": [["Mo", 2.53], ["Mo", 2.53]], "Mo_at_the_top": {"height_A": 0.45, "neighbours_A": {"Mo": [2.41, 2.43, 2.43, 2.5, 2.77, 2.77, 2.97, 2.97], "Ta": [2.73]}, "next_atom_beyond_those_A": 3.2, "Voronoi_volume_A3": 15.0, "Bader_charge_e": -0.29}, "top_over_its_two_ends_eV": {"r²SCAN": [1.14, 1.14]}, "top_over_the_lowest_form_eV": {"r²SCAN": 1.47}}, {"hop": 3, "between_forms": ["H", "F"], "atoms_that_move_A": [["Ta", 2.72], ["Mo", 2.49], ["Mo", 1.03], ["Mo", 1.02]], "Ta_at_the_top": {"height_A": 0.72, "neighbours_A": {"Mo": [2.67, 2.72, 2.73, 2.79, 2.84, 2.84, 2.96]}, "next_atom_beyond_those_A": 3.28, "Voronoi_volume_A3": 20.2, "Bader_charge_e": 0.63}, "top_over_its_two_ends_eV": {"r²SCAN": [0.36, 3.82]}, "top_over_the_lowest_form_eV": {"r²SCAN": 4.3}}], "lowest_route_along_[001]": {"hops_in_a_repeat": 5, "repeat_A": {"[001]": 3.15, "[1-50]": 0.0}, "highest_hop": 2, "migration_barrier_eV": {"r²SCAN": 1.47, "PBEsol": 1.4, "RPBE": 1.35}}, "lowest_route_along_[1-50]": {"hops_in_a_repeat": 8, "repeat_A": {"[001]": 1.58, "[1-50]": 8.03}, "highest_hop": 3, "migration_barrier_eV": {"r²SCAN": 4.3, "PBEsol": 4.23, "RPBE": 3.95}}}], "result": {"in the perfect crystal": {"carried_in_r²SCAN_by": "Ta in place of Mo, with one Mo vacancy", "activation_energy_eV": {"r²SCAN": 4.49, "PBEsol": 4.29, "RPBE": 4.02}}, "along [001]": {"carried_in_r²SCAN_by": "Ta in place of Mo, with one Mo vacancy", "activation_energy_eV": {"r²SCAN": 3.09, "PBEsol": 3.02, "RPBE": 2.86}}, "along [1-50]": {"carried_in_r²SCAN_by": "Ta in place of Mo, with one Mo vacancy", "activation_energy_eV": {"r²SCAN": 4.65, "PBEsol": 4.72, "RPBE": 4.33}}, "segregation_energy_eV_negative_if_bound": {"r²SCAN": -0.35, "PBEsol": -0.36, "RPBE": -0.35}, "easiest_top_over_the_lowest_state_in_the_perfect_crystal_eV": {"r²SCAN": 2.74, "PBEsol": 2.65, "RPBE": 2.51}, "easiest_direction_less_the_perfect_crystal_eV": {"r²SCAN": -1.4, "PBEsol": -1.28, "RPBE": -1.16}, "agreement": "The methods agree on the sign. In r²SCAN, PBEsol and RPBE the activation energy is lower along the boundary. They span 0.24 eV, or 17% of the largest.", "with_the_segregation_energy_counted": {"about": "That difference plus the segregation energy is the change in the activation energy of the flux of Ta, while it's dilute and in equilibrium with the perfect crystal. A strongly bound one soon fills its sites, and then gains less.", "easiest_direction_less_the_perfect_crystal_eV": {"r²SCAN": -1.74, "PBEsol": -1.64, "RPBE": -1.51}, "agreement": "The methods agree on the sign. In r²SCAN, PBEsol and RPBE that flux has a lower activation energy along the boundary. They span 0.23 eV, or 13% of the largest."}, "log10_rates": {"about": "The common logarithm of (kT/h) exp(−E/kT), per second, with that activation energy as E. The prefactor is assumed, and entropies and correlation are left out, so it may be off by a few powers of ten.", "at_100_C": {"easiest direction": {"r²SCAN": -28.8, "PBEsol": -27.9, "RPBE": -25.7, "spread": 3.1}, "perfect crystal": {"r²SCAN": -47.8, "PBEsol": -45.1, "RPBE": -41.4, "spread": 6.4}}, "at_400_C": {"easiest direction": {"r²SCAN": -10.0, "PBEsol": -9.5, "RPBE": -8.3, "spread": 1.7}, "perfect crystal": {"r²SCAN": -20.5, "PBEsol": -19.0, "RPBE": -17.0, "spread": 3.5}}}}, "structures": {"of": "Ta in place of Mo, with one Mo vacancy, at the boundary, relaxed in r²SCAN", "cell_A": [[4.7262, 8.0329, 0.0], [-4.7262, 8.0329, 0.0], [0.0, 0.0, 26.3832]], "boundary_at_z_A": 13.19, "symbols": "Mo Mo Mo Mo Mo Mo Mo Mo Mo Mo Mo Mo Mo Mo Mo Mo Mo Mo Mo Mo Mo Mo Mo Mo Mo Mo Mo Mo Mo Mo Mo Mo Mo Mo Mo Mo Mo Mo Mo Mo Mo Mo Mo Mo Mo Mo Mo Mo Mo Mo Mo Mo Mo Mo Mo Mo Mo Mo Mo Mo Mo Mo Mo Mo Mo Mo Mo Mo Mo Mo Mo Mo Mo Mo Mo Mo Mo Mo Mo Mo Mo Mo Mo Mo Mo Mo Mo Mo Mo Mo Mo Mo Mo Mo Mo Mo Mo Mo Mo Mo Mo Mo Mo Mo Mo Mo Mo Mo Mo Mo Mo Mo Mo Mo Mo Mo Mo Mo Mo Mo Mo Mo Mo Mo Ta", "lowest_form_A": [[0.0, 6.82, 0.0], [1.58, 1.94, 0.0], [0.0, 3.78, 1.27], [0.0, 0.58, 1.61], [0.0, 0.58, 24.78], [0.0, 3.78, 25.11], [-1.58, 14.86, 0.0], [0.0, 9.97, 0.0], [-1.58, 11.81, 1.27], [-1.58, 8.61, 1.61], [-1.58, 8.61, 24.78], [-1.58, 11.81, 25.11], [1.58, 14.86, 0.0], [3.15, 9.97, 0.0], [1.58, 11.81, 1.27], [1.58, 8.61, 1.61], [1.58, 8.61, 24.78], [1.58, 11.81, 25.11], [1.58, 5.63, 2.21], [1.57, 2.47, 2.98], [-0.0, 7.42, 3.46], [-0.0, 4.36, 4.19], [0.0, 1.24, 4.76], [1.58, 6.2, 5.36], [1.57, 3.1, 6.01], [1.57, 0.02, 6.63], [-0.0, 4.96, 7.22], [-0.0, 1.87, 7.88], [1.58, 6.83, 8.48], [1.58, 3.71, 9.04], [1.58, 0.67, 9.78], [-0.01, 5.6, 10.22], [-0.02, 2.44, 10.99], [1.58, 7.46, 11.59], [1.57, 4.26, 11.92], [0.01, 6.06, 13.19], [1.57, 4.22, 14.45], [1.59, 7.41, 14.78], [-0.0, 2.37, 15.4], [0.01, 5.55, 16.16], [1.58, 0.58, 16.61], [1.58, 3.66, 17.34], [1.58, 6.78, 17.9], [0.0, 1.82, 18.5], [0.0, 4.92, 19.16], [1.58, -0.02, 19.76], [1.58, 3.06, 20.37], [1.58, 6.16, 21.03], [0.0, 1.21, 21.63], [0.0, 4.33, 22.2], [0.0, 7.4, 22.92], [1.58, 2.45, 23.4], [1.58, 5.63, 24.17], [-0.0, 13.66, 2.21], [0.0, 10.5, 2.99], [-1.58, 15.45, 3.47], [-1.58, 12.39, 4.19], [-1.57, 9.27, 4.76], [-0.0, 14.23, 5.35], [-0.0, 11.14, 6.04], [-0.0, 8.05, 6.62], [-1.57, 13.0, 7.23], [-1.57, 9.9, 7.89], [-0.0, 14.85, 8.47], [-0.0, 11.75, 9.14], [-0.0, 8.69, 9.78], [-1.56, 13.63, 10.25], [-1.51, 10.52, 11.06], [-0.01, 15.5, 11.56], [0.0, 9.16, 13.15], [-1.54, 14.08, 13.15], [0.01, 12.14, 14.07], [-0.0, 15.42, 14.78], [-1.54, 10.43, 15.35], [-1.54, 13.55, 16.1], [0.01, 8.63, 16.62], [0.01, 11.69, 17.24], [0.01, 14.8, 17.9], [-1.57, 9.86, 18.5], [-1.57, 12.96, 19.14], [0.0, 8.01, 19.77], [0.0, 11.1, 20.35], [0.0, 14.19, 21.03], [-1.57, 9.24, 21.62], [-1.57, 12.37, 22.19], [-1.57, 15.44, 22.91], [0.0, 10.49, 23.39], [0.0, 13.66, 24.17], [3.15, 13.66, 2.21], [3.15, 10.5, 2.99], [1.58, 15.45, 3.47], [1.57, 12.39, 4.19], [1.57, 9.27, 4.76], [3.15, 14.23, 5.36], [3.15, 11.13, 6.01], [3.15, 8.05, 6.63], [1.57, 13.0, 7.23], [1.57, 9.9, 7.9], [3.14, 14.86, 8.48], [3.13, 11.74, 9.05], [3.13, 8.7, 9.77], [1.54, 13.62, 10.25], [1.52, 10.49, 11.08], [3.16, 15.49, 11.58], [3.12, 12.3, 11.93], [3.15, 9.23, 13.2], [1.55, 14.12, 13.16], [3.18, 12.26, 14.44], [3.17, 15.44, 14.79], [1.57, 10.42, 15.32], [1.56, 13.54, 16.09], [3.16, 8.61, 16.62], [3.16, 11.69, 17.33], [3.15, 14.81, 17.91], [1.58, 9.86, 18.49], [1.58, 12.96, 19.14], [3.16, 8.01, 19.76], [3.16, 11.1, 20.37], [3.15, 14.2, 21.03], [1.58, 9.24, 21.62], [1.58, 12.37, 22.19], [1.58, 15.44, 22.91], [3.15, 10.49, 23.4], [3.15, 13.66, 24.17], [1.58, 1.26, 13.19]], "top_of_the_easiest_route_A": [[0.0, 6.82, 0.0], [1.58, 1.94, 0.0], [0.0, 3.78, 1.27], [0.0, 0.58, 1.61], [0.0, 0.58, 24.78], [0.0, 3.78, 25.11], [-1.58, 14.86, 0.0], [0.0, 9.97, 0.0], [-1.58, 11.81, 1.27], [-1.58, 8.61, 1.61], [-1.58, 8.61, 24.78], [-1.58, 11.81, 25.11], [1.58, 14.86, 0.0], [3.15, 9.97, 0.0], [1.58, 11.81, 1.27], [1.58, 8.61, 1.61], [1.58, 8.61, 24.78], [1.58, 11.81, 25.11], [1.57, 5.63, 2.21], [1.57, 2.47, 2.98], [-0.01, 7.42, 3.46], [-0.01, 4.36, 4.18], [-0.01, 1.23, 4.75], [1.56, 6.19, 5.35], [1.56, 3.1, 6.0], [1.56, 0.02, 6.61], [-0.02, 4.96, 7.21], [-0.02, 1.87, 7.86], [1.54, 6.84, 8.46], [1.54, 3.73, 9.04], [1.58, 0.67, 9.77], [-0.05, 5.58, 10.23], [-0.12, 2.33, 10.93], [1.56, 7.42, 11.58], [1.59, 1.21, 13.28], [0.01, 6.05, 13.16], [1.61, 4.26, 14.41], [1.61, 7.42, 14.78], [0.05, 2.38, 15.37], [0.04, 5.55, 16.16], [1.61, 0.6, 16.63], [1.61, 3.66, 17.34], [1.61, 6.78, 17.92], [0.03, 1.83, 18.51], [0.02, 4.92, 19.17], [1.6, -0.02, 19.77], [1.6, 3.07, 20.38], [1.59, 6.17, 21.04], [0.02, 1.21, 21.63], [0.01, 4.34, 22.2], [0.01, 7.4, 22.92], [1.58, 2.45, 23.4], [1.58, 5.63, 24.18], [-0.0, 13.66, 2.21], [-0.01, 10.5, 2.98], [-1.58, 15.45, 3.46], [-1.59, 12.39, 4.18], [-1.59, 9.27, 4.76], [-0.02, 14.22, 5.36], [-0.02, 11.13, 6.0], [-0.03, 8.05, 6.61], [-1.59, 12.99, 7.2], [-1.6, 9.91, 7.88], [-0.01, 14.87, 8.47], [-0.02, 11.75, 9.07], [-0.05, 8.72, 9.78], [-1.59, 13.65, 10.19], [-0.33, 11.76, 11.88], [-0.01, 15.49, 11.58], [0.06, 9.21, 13.32], [-1.55, 14.07, 13.13], [0.08, 12.27, 14.34], [0.03, 15.44, 14.77], [-1.52, 10.42, 15.33], [-1.53, 13.56, 16.14], [0.03, 8.63, 16.63], [0.03, 11.7, 17.32], [0.03, 14.82, 17.91], [-1.55, 9.86, 18.51], [-1.55, 12.96, 19.16], [0.02, 8.01, 19.78], [0.02, 11.1, 20.38], [0.02, 14.2, 21.04], [-1.56, 9.24, 21.63], [-1.56, 12.37, 22.2], [-1.57, 15.44, 22.92], [0.01, 10.49, 23.4], [0.0, 13.66, 24.18], [3.15, 13.66, 2.21], [3.14, 10.5, 2.98], [1.57, 15.45, 3.46], [1.56, 12.39, 4.18], [1.56, 9.27, 4.75], [3.14, 14.23, 5.35], [3.13, 11.13, 6.0], [3.13, 8.05, 6.61], [1.56, 13.0, 7.23], [1.55, 9.9, 7.87], [3.13, 14.87, 8.49], [3.11, 11.75, 9.01], [3.12, 8.66, 9.72], [1.53, 13.59, 10.26], [1.57, 10.38, 11.0], [3.14, 15.57, 11.61], [3.11, 12.25, 11.93], [3.18, 9.2, 13.26], [1.56, 14.08, 13.13], [3.21, 12.27, 14.45], [3.18, 15.44, 14.8], [1.62, 10.41, 15.38], [1.61, 13.58, 16.14], [3.19, 8.62, 16.63], [3.18, 11.7, 17.35], [3.18, 14.82, 17.92], [1.6, 9.86, 18.51], [1.6, 12.96, 19.16], [3.17, 8.01, 19.77], [3.17, 11.1, 20.38], [3.17, 14.2, 21.04], [1.59, 9.24, 21.64], [1.59, 12.37, 22.2], [1.58, 15.44, 22.92], [3.16, 10.49, 23.4], [3.16, 13.66, 24.18], [1.63, 3.99, 11.86]]}, "notes_on_the_results": {"doubts": ["For Ta as an interstitial, or on a site beside an interstitial Mo atom, at the boundary: its highest hop along [1-50] moves 4 atoms at once, by 7.3 Å in all, in a cell only 9.3 Å wide, so its barrier may depend on that width."]}, "run_times": ["search for forms and paths on the learned potential PET-MAD, 28 runs (125 to 129 atoms): 3 to 3,267 s each on 8 vCPUs (AMD EPYC, Intel Xeon).", "search for forms and paths on the learned potential PET-MAD, 2 runs (125 to 127 atoms): 936 to 3,518 s each on 16 vCPUs (AMD EPYC, Intel Xeon).", "force constants on the learned potential PET-MAD, from which DFT's optimiser starts, 24 runs (125 to 127 atoms): 29 to 149 s each on 8 vCPUs (AMD EPYC, Intel Xeon).", "r²SCAN relaxations of forms, paths and saddles in the DFT code, 29 runs (125 to 127 atoms): 11 to 239 s each on one H100.", "r²SCAN single point, with a search for lower electronic states, in the DFT code, 32 runs (125 to 128 atoms): 33 to 55 s each on one H100.", "PBEsol stresses of the perfect crystal, for its lattice, in the DFT code (1 atoms): 5 s on 16 vCPUs (AMD EPYC).", "PBEsol single point, with a search for lower electronic states, in the DFT code, 15 runs (125 to 128 atoms): 21 to 30 s each on one H100.", "RPBE stresses of the perfect crystal, for its lattice, in the DFT code (1 atoms): 4 s on 16 vCPUs (AMD EPYC).", "RPBE single point, with a search for lower electronic states, in the DFT code, 15 runs (125 to 128 atoms): 17 to 30 s each on one H100.", "r²SCAN single point, with a search for lower electronic states, in the DFT code (126 atoms): 46 s on one H200.", "PBEsol single point, with a search for lower electronic states, in the DFT code (126 atoms): 20 s on one H200.", "RPBE single point, with a search for lower electronic states, in the DFT code (126 atoms): 19 s on one H200.", "r²SCAN relaxations of forms, paths and saddles in the DFT code, 8 runs (127 to 128 atoms): 218 to 1,618 s each on 8 vCPUs (AMD EPYC, AMD EPYC 9755, Intel Xeon 6975P-C).", "r²SCAN single point, with a search for lower electronic states, in the DFT code (128 atoms): 265 s on 16 vCPUs (AMD EPYC).", "PBEsol single point, with a search for lower electronic states, in the DFT code (128 atoms): 143 s on 16 vCPUs (AMD EPYC).", "RPBE single point, with a search for lower electronic states, in the DFT code (128 atoms): 108 s on 16 vCPUs (AMD EPYC)."]}